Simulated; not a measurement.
{"formula": "Zr2Ta3Ru", "space_group": "P6_3/mmc", "property": "electric field gradients and quadrupole couplings", "method": {"name": "r²SCAN", "program": "dft", "known_error": "In our tests on 74 crystals, 83 quadrupole couplings of various elements lay typically 10% from the measured ones, and within 25% four times in five, though small ones can be far off."}, "notes": ["The gradients are for atoms at rest. Vzz is the tensor's principal value of largest size. A coupling is the size of eQVzz/h, for the isotope's tabulated quadrupole moment Q (Stone, IAEA, INDC(NDS)-0833, 2021).", "Spin–orbit coupling is left out, which can move the gradients at and beside Ta. In our tests it moved some heavy elements' by next to nothing, and Bi's in Bi₂Se₃ by over half."], "caution": "Some of these results are doubtful; see the notes after them.", "values": {"sites": {"Zr": {"Vzz_1e21_V_per_m2": -3.6, "asymmetry": 0.0, "isotope": "91Zr", "quadrupole_coupling_size_MHz": 15.3, "highest_NQR_line_MHz": 4.6}, "Ta": {"Vzz_1e21_V_per_m2": -9.46, "asymmetry": 0.31, "isotope": "181Ta", "quadrupole_coupling_size_MHz": 725, "highest_NQR_line_MHz": 154}, "Ru": {"Vzz_1e21_V_per_m2": 4.94, "asymmetry": 0.0, "Vzz_axis": "along c", "isotope": "101Ru", "quadrupole_coupling_size_MHz": 54.9, "highest_NQR_line_MHz": 16.5}}}, "structure": {"cell": {"a": 5.616, "c": 8.469}, "sites": [["Zr", "4f", "1/3", "2/3", 0.0607], ["Ta", "6h", 0.8322, 0.6644, 0.25], ["Ru", "2a", 0, 0, 0]], "relaxed_in": "r²SCAN", "starting_structure": "a guess, made by putting other elements into another crystal's structure, and relaxing or resizing it with learned potentials"}, "ground_state": {"method": "r²SCAN", "program": "dft", "energy_above_hull_meV_per_atom": 0, "magnetic_order": "none"}, "notes_on_the_results": {"notes": ["By Löwdin's projections, Ru's d orbitals hold 7.31 electrons, and dxy + dx²−y² − (dxz + dyz)/2 − dz² is −0.07, with z along the axis of Vzz. These counts move charge from anions to cations, so they compare only between sites with like neighbours, and to about 0.03 electron. A positive imbalance makes Vzz more positive, but uneven p orbitals, which aren't counted, often outweigh it.", "At Zr and Ta, a coarser mesh of k-points may change the gradient by up to a quarter, or by 0.04 × 10²¹ V/m² where it is small."]}, "run_times": {"this_property": ["r²SCAN single point with electric field gradients (12 atoms, 1,152 k-points): 10 s on 16 vCPUs (AMD EPYC).", "r²SCAN single point with electric field gradients (12 atoms, 486 k-points): 18 s on 4 vCPUs (AMD EPYC).", "r²SCAN single point (12 atoms, 486 k-points): 27 s on 4 vCPUs (AMD EPYC).", "Together these used 5.7 vCPU-minutes."]}}